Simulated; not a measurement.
{"what": "The least recoil energy that knocks HfF₃ off a surface, as in sputtering and in the ion step of plasma atomic layer etching", "surface": "amorphous HfO₂ with 6.7 OH per nm², then modified (OH replaced by F: 6 in the cell, or 5.0 per nm²)", "kick": "It's given to the group HfF₃, led by its Hf, with ligands that it shared with its neighbours, along the outward normal. All its atoms get the same velocity, whereas a real collision usually hits one. Of a recoil of the Hf alone, only 76% would be the motion of the group as a whole, so its threshold could be quite different.", "series": "Other records change the material, its ending, the modifier, its coverage, the kicked atoms or the angle.", "method": "Born–Oppenheimer molecular dynamics in plane-wave PAW DFT, with r²SCAN in VASP, a cutoff of 400 eV and no dipole correction. It has Γ alone, Gaussian smearing of 0.08 eV, whose free energy it follows, and the PAW files F, H, Hf_pv and O.", "search": "The kicked atoms are given one common velocity, and the rest start still, at 0 K. Velocity Verlet moves them on VASP's forces, with no thermostat and a time step that keeps each move under about 0.1 Å. As bonds stretch, the electrons are solved again from spin-polarised starts, and a lower state is taken. A trial near the threshold then goes back to about where that state became the lower. The energy that it still gains is added to the outward motion of the kicked atoms and their ligands. A trial ends once the leading atom has turned back, or has come clear, with whatever it carries, by 2.5 Å more than the covalent radii's sum and at least 4 Å, or by 0.8 Å less once it's over the whole slab and pulled by under 0.2 eV/Å. One that does neither in 1.6 ps or 700 steps, or that nears the slab's next image, counts as not leaving. One that is clear counts as leaving if it has energy to spare. That is its kinetic energy along the normal, less the binding that remains and the numerical drift of the total energy, of which a hot molecule, or one with atoms that weren't kicked, is charged only its rise's share. The binding comes from the slab and the fragment calculated apart, each neutral and as it stands. Kicks are tried until one that takes it off and one that doesn't lie within 6%. That assumes that a stronger kick never does less, which can fail where the atom runs into others or can take them with it. Where that seemed likely, a weaker kick was tried too.", "limits": "This is one site and one direction, and counts only the first flight. What leaves is taken to be neutral, and the electrons stay in their lowest state that was found. Their total spin is free to change, which a real flight may be too quick for, and would then cost more. There are no vibrations, which would spread the threshold, and no spin–orbit coupling, which would lower it for a heavy open-shell atom. It isn't the ion energy at which sputtering begins, since an ion passes on only part of its energy, and that has to be turned outwards.", "check_against_measurements": "Three thresholds in r²SCAN were checked against electron-beam damage. A threshold's largest part is the energy to free an atom, which was checked by 24 elements' cohesive energies, without zero-point or spin–orbit terms. In r²SCAN those are a mean of 0.36 eV (6%) off, and the differences between elements 0.51 eV (25%), of which 94% have the right sign. The three thresholds meet the marks that were set beforehand, and those differences miss theirs, of 20%. Neither check has a surface of this sort, so it's unchecked.", "slab": "Hf₂₈F₆H₈O₅₇, over 119 Å². The slab was cut from a glass that the learned potential PET-MAD-S 1.6 quenched from the melt, and that r²SCAN+rVV10 relaxed to zero stress. Its lower part is held, and carries three split water molecules. That potential placed the water, and annealed the slab, and r²SCAN+rVV10 then chose among several forms. Of the surface before its modification: This is one patch of 1.2 nm² of one glass, whose sites differ from each other and from other patches'. The modified layer is the lowest, in r²SCAN+rVV10 in our DFT code, of those that learned potentials proposed after 6,683 trial structures. A plasma leaves a layer that is less ordered, and often thicker. Its lattice is r²SCAN+rVV10's, from our DFT code. Its free atoms were relaxed in r²SCAN in VASP, to a largest force of 0.04 eV/Å.", "threshold_in_r²SCAN": {"eV": 11.2, "between_eV": [10.91, 11.51], "found": "as the middle of those two kicks, to within 2.7%", "the_Hf_leaves_just_above_it_as": "HfF₃(OH)"}, "the_kicked_atoms": {"about": "In r²SCAN, before the kick. Bonds are judged by distance, up to 1.25 times the covalent radii's sum, but none is counted between a compound's cations, and only one for an H on a non-metal. Bader's charges scatter by about 0.1 e between like atoms.", "kicked_mass_Da": 235.5, "depth_of_the_Hf_under_the_highest_atom_Å": 1.91, "bonds_to_the_rest_Å": {"Hf–O": [1.96, 2.09, 2.12], "F–Hf": [2.07, 2.1]}, "bonds_within_the_group_Å": {"Hf–F": [1.92, 2.11, 2.17]}, "Bader_charges_e": {"the_kicked_Hf": 2.69, "the_whole_group": 0.48, "mean_of_the_atoms_that_hold_it": {"Hf": 2.66, "O": -1.27}}, "the_slab's_gap_on_these_k_points_eV": 4.33}, "frozen_removal_energy": {"about": "The energy to take the kicked atoms far away with every atom frozen, theirs and the slab's, as single points on the r²SCAN structure. The slab and the free atoms are each neutral, and each the lowest that a few starting spins led to. The other methods start from r²SCAN's electronic states, and only rVV10 has long-range dispersion. Nothing relaxes, so it's more than a desorption energy.", "eV": {"r²SCAN": 15.67, "r²SCAN+rVV10": 16.06, "PBEsol": 15.05, "RPBE": 13.02, "HSE06": 15.58}, "the_methods": "agree that it costs energy", "spread_eV": 3.04, "spread_%_of_r²SCAN's": 19.4, "moments_in_r²SCAN_μB": {"free HfF₃": 1, "the slab that is left": 1.0}}, "trials_in_r²SCAN": [{"kick_eV": 10.91, "outcome": "the Hf was still attached when the time ran out", "after_fs": 881, "steps_calculated": 701, "highest_rise_of_the_group's_centre_Å": 3.91, "drift_of_the_total_energy_%_of_the_kick": 18.2}, {"kick_eV": 11.51, "outcome": "HfF₃(OH) leaves", "after_fs": 304, "steps_calculated": 209, "highest_rise_of_the_group's_centre_Å": 3.64, "binding_that_remains_eV": 0.13, "spare_eV": 0.32, "drift_of_the_total_energy_%_of_the_kick": 4.8}, {"kick_eV": 12.14, "outcome": "HfF₃(OH) leaves", "after_fs": 316, "steps_calculated": 257, "highest_rise_of_the_group's_centre_Å": 4.27, "binding_that_remains_eV": 0.15, "spare_eV": 0.68, "drift_of_the_total_energy_%_of_the_kick": 7.4}, {"kick_eV": 13.47, "outcome": "HfF₃(OH) leaves", "after_fs": 260, "steps_calculated": 177, "highest_rise_of_the_group's_centre_Å": 4.48, "kinetic_energy_along_the_normal_eV": 2.16, "binding_that_remains_eV": 0.22, "spare_eV": 1.8, "drift_of_the_total_energy_%_of_the_kick": 3.9}, {"kick_eV": 22.24, "outcome": "HfF₃(OH) leaves", "after_fs": 150, "steps_calculated": 107, "highest_rise_of_the_group's_centre_Å": 4.68, "kinetic_energy_along_the_normal_eV": 9.59, "binding_that_remains_eV": 0.03, "spare_eV": 9.33, "drift_of_the_total_energy_%_of_the_kick": 2.1}], "the_slowest_flight_that_left": {"about": "In r²SCAN, after the kick of 11.51 eV. The rise, the kinetic energy and the pull are along the normal, for the centre of mass of the kicked atoms with any ligands that hung on them, less any that have broken away. Their moment is that within the PAW spheres, which hold only part of it.", "columns": ["fs", "rise_Å", "kinetic_energy_eV", "the_cell's_potential_energy_eV", "pull_back_eV_per_Å", "moment_μB"], "rows": [[17.8, 0.53, 9.36, 1.81, 5.98, 0.0], [37.3, 1.02, 6.41, 3.87, 5.76, 0.0], [61.3, 1.5, 3.79, 6.02, 5.12, 0.0], [95.8, 2.0, 1.7, 8.03, 2.75, 0.0], [150.26, 2.51, 0.82, 8.99, 0.0], [212.69, 3.01, 0.72, 8.63, 1.27, 0.0], [283.21, 3.5, 0.56, 8.79, -0.37, 0.0]], "hardest_pull_eV_per_Å": 6.11, "at_a_rise_of_Å": 0.69, "as_HfF₃(OH)_comes_clear": {"angle_from_the_normal_deg": 24, "kinetic_energy_of_its_sideways_motion_eV": 0.11, "kinetic_energy_of_its_rotation_and_vibration_eV": 0.84, "kinetic_energy_of_the_slab_eV": 1.43, "largest_move_of_an_atom_of_the_slab_Å": 1.28}}, "tests_of_the_method": {"The frozen removal energy in r²SCAN on a shifted 2×2 mesh": {"eV": 15.66, "difference_eV": -0.01, "difference_%": -0.1}}, "structure": {"about": "In Å, with atoms counted from 0.", "cell": [[11.045, 0.0, 0.0], [-0.301, 10.819, 0.0], [0.0, 0.0, 27.0]], "symbols": ["O", "O", "O", "Hf", "Hf", "O", "O", "O", "Hf", "O", "Hf", "Hf", "O", "O", "O", "O", "O", "Hf", "O", "Hf", "Hf", "O", "O", "O", "O", "O", "O", "Hf", "O", "O", "Hf", "O", "Hf", "Hf", "O", "Hf", "O", "O", "O", "Hf", "O", "H", "H", "O", "H", "H", "O", "H", "H", "O", "Hf", "O", "O", "O", "O", "O", "Hf", "Hf", "O", "O", "Hf", "O", "O", "Hf", "O", "O", "O", "O", "Hf", "O", "Hf", "O", "Hf", "O", "O", "O", "O", "Hf", "Hf", "Hf", "Hf", "O", "O", "O", "Hf", "O", "Hf", "O", "O", "O", "F", "F", "F", "F", "H", "F", "O", "H", "F"], "positions": [[4.261, 1.958, 4.916], [9.528, 8.735, 4.066], [10.165, 4.413, 4.75], [1.026, 4.792, 4.981], [-0.088, 9.996, 4.558], [4.146, 7.474, 2.655], [6.901, 8.256, 4.61], [1.971, 3.436, 3.627], [3.057, 7.979, 4.209], [5.046, 4.194, 6.951], [2.333, 1.742, 4.914], [5.618, 2.347, 6.356], [9.872, 0.572, 5.287], [7.57, 2.533, 5.751], [1.544, 9.102, 3.87], [0.983, 5.385, 6.872], [2.018, 6.307, 4.3], [8.725, 8.243, 5.782], [9.403, 6.454, 6.39], [8.717, 4.309, 6.109], [5.617, 9.168, 6.042], [10.53, 9.066, 6.431], [4.279, 2.08, 8.061], [5.564, 0.263, 6.567], [1.72, 0.124, 5.932], [3.958, 7.954, 6.117], [6.887, 7.56, 6.973], [8.797, 1.012, 6.78], [7.66, 9.826, 6.836], [9.74, 2.813, 7.216], [-0.152, 6.857, 7.828], [7.726, 4.499, 7.956], [0.732, 10.249, 7.7], [0.517, 3.438, 7.92], [1.548, 3.061, 6.13], [6.206, 5.764, 7.69], [1.466, 8.172, 7.661], [6.846, 1.814, 8.203], [5.192, 9.052, 8.168], [3.387, 7.977, 8.179], [6.962, 5.309, 5.578], [6.879, 6.044, 4.958], [6.892, 8.544, 3.691], [1.034, 0.885, 3.479], [0.503, 1.544, 3.021], [2.618, 3.776, 3.006], [4.565, 9.685, 4.312], [4.377, 10.627, 4.22], [3.936, 6.808, 2.0], [4.203, 6.125, 8.369], [4.121, 3.963, 8.897], [9.336, 8.11, 8.721], [10.047, 0.171, 8.221], [10.32, 5.039, 8.63], [5.96, 4.485, 9.739], [2.832, 10.212, 8.543], [5.168, 0.317, 8.627], [7.326, 8.742, 8.746], [1.036, 1.486, 8.363], [3.919, 2.916, 10.75], [7.566, 3.058, 9.533], [0.023, 3.141, 10.215], [0.295, 6.941, 9.967], [4.187, 5.146, 13.06], [6.682, 6.939, 9.401], [0.468, 9.853, 9.804], [4.467, 0.238, 10.6], [6.646, 10.524, 9.465], [10.854, 1.039, 10.014], [8.395, 4.326, 10.927], [10.243, 5.16, 10.613], [8.93, 1.676, 10.136], [2.332, 10.249, 10.612], [2.146, 4.021, 9.13], [6.63, 1.959, 10.955], [7.884, 8.942, 10.775], [2.851, 8.104, 10.154], [9.884, 8.525, 10.694], [7.105, 5.897, 11.011], [7.934, 0.176, 11.12], [4.966, 1.667, 11.976], [1.683, 1.256, 11.08], [9.641, 10.534, 11.386], [0.775, 5.074, 11.794], [1.937, 3.419, 11.103], [8.999, 6.692, 11.247], [1.881, 6.932, 11.47], [5.853, 5.993, 12.471], [3.188, 5.404, 11.247], [2.847, 6.763, 13.308], [0.082, 7.93, 12.258], [4.264, 5.289, 14.969], [3.886, 0.693, 13.26], [2.183, 9.15, 12.263], [2.754, 7.276, 14.118], [5.281, 3.349, 13.141], [6.592, 0.256, 12.712], [6.357, -0.418, 13.361], [2.722, 3.542, 13.045]], "held_atoms": [0, 1, 2, 3, 4, 5, 6, 7, 8, 9, 10, 11, 12, 13, 14, 15, 16, 17, 18, 19, 20, 21, 22, 23, 24, 25, 26, 27, 28, 29, 30, 31, 32, 33, 34, 35, 36, 37, 38, 39, 40, 41, 42, 43, 44, 45, 46, 47, 48], "kicked_atoms": [63, 91, 95, 98], "direction_of_the_kick": [0, 0, 1], "moves_of_over_0.2_Å_by_the_end_of_the_trial_at_11.51_eV": {"O 62": [0.21, -0.2, -0.09], "Hf 63": [0.47, 0.09, 3.65], "O 64": [-0.03, 0.15, -0.16], "Hf 70": [0.1, -0.2, -0.03], "Hf 78": [0.13, 0.18, -0.18], "O 83": [-0.03, -0.14, 0.15], "O 85": [0.19, 0.0, -0.19], "O 87": [0.44, 0.27, -0.11], "O 88": [-0.24, 0.02, -0.19], "O 89": [1.19, -0.61, 1.83], "F 91": [1.93, 0.85, 2.27], "F 92": [0.3, 1.21, 0.27], "H 94": [1.45, -0.33, 0.57], "F 95": [-0.72, 0.01, 3.4], "O 96": [-0.19, -0.21, -0.06], "H 97": [-0.14, -0.26, -0.1], "F 98": [0.78, 1.62, 5.19]}}, "run_times": ["r²SCAN relaxation in VASP (99 atoms): 614 s on 16 vCPUs (Intel Xeon).", "single point in VASP (r²SCAN), 8 runs (93 to 99 atoms): 136 to 1,178 s each on 16 vCPUs (AMD EPYC, Intel Xeon).", "single points of a free atom or molecule in VASP, in several spin states (r²SCAN), 5 runs (4 to 6 atoms): 164 to 346 s each on 16 vCPUs (AMD EPYC, Intel Xeon).", "a leg of a r²SCAN trajectory in VASP, 24 runs (99 atoms): 1,251 to 5,172 s each on 16 vCPUs (AMD EPYC, Intel Xeon).", "single points in VASP (r²SCAN, r²SCAN+rVV10, PBEsol, RPBE), 2 runs (95 to 99 atoms): 373 to 743 s each on 16 vCPUs (AMD EPYC).", "single points of a free atom or molecule in VASP, in several spin states (r²SCAN, r²SCAN+rVV10, PBEsol, RPBE) (4 atoms): 156 s on 16 vCPUs (AMD EPYC).", "r²SCAN single point in VASP, with Bader's charges by critic2 (99 atoms): 174 s on 16 vCPUs (AMD EPYC).", "single points in VASP (r²SCAN, HSE06), 2 runs (95 to 99 atoms): 1,260 to 2,087 s each on 16 vCPUs (AMD EPYC).", "single points of a free atom or molecule in VASP, in several spin states (r²SCAN, HSE06) (4 atoms): 155 s on 16 vCPUs (AMD EPYC)."]}